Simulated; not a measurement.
{"fragment": "MoO2(HCl)N", "formula": "MoHNO2Cl", "face": "β-Mo₂N(001)", "about": "Part of a network of reactions for the thermal atomic layer deposition of Mo2N on itself. The slab was cut from the crystal at rev-vdW-DF2's lattice (a = 4.244, c = 7.987 Å), and is 10.3 Å thick, with its lowest 67% of atoms held and Mo and N outermost. In rev-vdW-DF2 it had the lowest surface energy of 12 endings with the film's own formula, of 8 low-index faces that aren't polar, each in its smallest cell. In rev-vdW-DF2's tests of this slab with Cl, CO and an adatom, a finer k-mesh than the energies' moved an energy of adsorption by up to 0.03 eV (1.3%), a wider cell (where the site was the same) by 0.01 eV (0.4%), and more held layers by 0.01 eV (0.6%), where the percentages are of those energies' mean size. In rev-vdW-DF2 3.5% of the bulk crystal's phonon modes are imaginary, down to 125i cm⁻¹, so it may distort, though this slab didn't. By that functional's static energies this ending would take up more N wherever the film is stable, so a lone fragment here binds to a face that would probably be partly covered. Vibrations are taken on a rigid slab, so by the reduced mass the stretch of a bond to one of its N, other than H's, can be a quarter or more too low. The film is taken to be this form of the crystal, though it may grow in another, or be amorphous.", "method": "Plane-wave PAW DFT. rev-vdW-DF2 made the structures and vibrations, from starts that learned potentials proposed, and r²SCAN+rVV10, optB88-vdW and RPBE are single points on those structures. optB88-vdW is close kin to rev-vdW-DF2, so their agreement shows little, and RPBE has no dispersion, so it binds large fragments too weakly. A star marks what is adsorbed. Each fragment is alone in its cell on a clean face, where a film that grows is crowded and rough. Energies are electronic, with no zero-point energy unless they say so. The slab is Mo72N36, with its lowest 72 atoms held, in a cell of 1.08 nm² by 27.5 Å, with a dipole correction. Its k-mesh is 2×2 shifted for structures and 3×3 shifted for energies, which are extrapolated from a Gaussian smearing of 0.2 eV. Each energy had a search for lower electronic states. rev-vdW-DF2's also tested for a magnet, and the other methods have spin only where it found one. Free molecules and solids were relaxed in rev-vdW-DF2 too, in cells and meshes of their own, and each method has one cutoff for them and the slab. Atoms count as bonded within 1.22 times the sum of their covalent radii plus 0.1 Å, and hollows of different stacking aren't told apart. Wavenumbers are with the slab held still, so by the reduced mass the stretch of a bond to one of its atoms is too low, by up to about half where that atom is much the lighter.", "search": "The learned potential PET-MAD relaxed 112 starts, which were made by docking it at random sites. It then tried 96 changes to the lowest. Another learned potential relaxed 144 more starts. DFT relaxed 3 of the proposed structures.", "known_errors": ["Against 9 binding energies of H, O and small molecules on Ru, Rh and Ir, derived from measurements, the mean absolute error was 0.33 eV (29% of the mean size) in rev-vdW-DF2, 0.49 (43%) in r²SCAN+rVV10, 0.33 (29%) in optB88-vdW and 0.29 (25%) in RPBE. In rev-vdW-DF2, all of them were too strong. RPBE's error is mostly that of NH₃ and two alkanes, which it binds too weakly or not at all. In rev-vdW-DF2, 7 differences between them of over 0.2 eV (0.61 on average) were 25% off, and 100% had the right sign. So rev-vdW-DF2 missed our pass mark (0.2 eV and 25%, with differences under 50% off and 85% right in sign). Trends between faces are barely tested. No measured case had a halogen, a precursor or a large ligand, or was on Mo or a compound.", "In all 26 whole reactions that were checked against tabulated enthalpies (of metal halides, carbonyls and RuO₄), all four methods put the way from the gaseous precursor to the film too far uphill, by a mean 1.6 to 1.9 eV a molecule (47% to 57% of the mean size). Their spread doesn't show this error, and how it's shared among the steps is unknown.", "A random 75 early fragments were searched again, about three times as hard and from another seed. In rev-vdW-DF2 that found a state over 0.1 eV lower (3% of a mean formation energy) in 6 of them, by at most 0.8 eV. The larger ones among them had had about 50 to 65 starts on PET-MAD, where later ones have 112."], "first_starts_that_became_something_else_on_PET-MAD": {"MoO2NCl* + H*": 36, "MoO(OH)NCl*": 18, "MoO2N* + Cl* + H*": 11, "MoO(OH)N* + Cl*": 9, "others": 17}, "formation_energy_eV": {"reaction": "Mo(solid) + HCl(g) + NH3(g) + 2 H2O(g) → MoO2(HCl)N* + 3.5 H2(g)", "rev-vdW-DF2": -2.3, "r²SCAN+rVV10": -2.42, "optB88-vdW": -2.65, "RPBE": -1.01, "range": "1.64 eV, 78% of their mean size (0.35 eV without RPBE)", "signs": "agree"}, "in_rev-vdW-DF2": {"bonded": "Mo to 4 Mo; N to 2 Mo; O to 1 Mo (×2)", "bonds_to_the_slab_Å": {"Mo1–Mo(s)": [2.62, 2.69, 3.14, 3.19], "N4–Mo(s)": [2.1, 2.13], "O5–Mo(s)": [2.02], "O6–Mo(s)": [2.01]}, "own_bonds_Å": {"Mo1–Cl2": 2.87, "Cl2–H3": 1.3, "Mo1–N4": 1.83, "Mo1–O5": 1.87, "Mo1–O6": 1.86}, "bader_charge_e": -1.49, "bader_charges_e": {"Mo1": 1.69, "Cl2": -0.27, "H3": 0.31, "N4": -1.23, "O5": -1.0, "O6": -0.99}, "work_function_eV": {"clean": 4.15, "with_it": 4.04}, "d_band_centre_of_the_bonded_atoms_when_clean_eV": -0.3, "largest_move_of_a_slab_atom_Å": 0.25, "wavenumbers_cm-1": "18 26 92 119 124 146 180 210 264 310 349 393 407 436 662 676 763 2798", "structure_Å": "Mo1 0.00 0.00 1.77; Cl2 -0.55 -0.13 4.58; H3 -1.79 -0.03 4.22; N4 -1.79 0.01 1.37; O5 0.99 -1.59 1.85; O6 1.01 1.57 1.77; Mo(s) -2.09 -1.36 -0.23; Mo(s) 0.94 1.52 -0.24; Mo(s) -2.04 1.38 -0.19; Mo(s) 0.87 -1.54 -0.17"}, "doubts": ["Some of these results are doubtful; see the notes after them."], "notes_on_the_results": {"doubts": ["In DFT 2 of its 3 starts didn't stay whole, and the lowest of those became MoO2(NH)Cl*, so this minimum may be a high and short-lived one, whose energy is no guide to how strongly the face binds it."]}, "run_times": ["a search for a fragment's poses with the learned potential PET-MAD (114 atoms): 1,683 s on 16 vCPUs (AMD EPYC).", "relaxations with a learned potential, and not DFT (114 atoms): 36 s on one shared H100.", "rev-vdW-DF2 relaxation of a slab, 4 runs (108 to 114 atoms): 56 to 1,804 s each on 16 vCPUs (AMD EPYC, Intel Xeon).", "rev-vdW-DF2 single point on a slab, with a search for lower electronic states, 3 runs (108 to 114 atoms): 31 to 1,487 s each on 16 vCPUs (AMD EPYC, Intel Xeon).", "r²SCAN+rVV10 single point on a slab, with a search for lower electronic states, 2 runs (108 to 114 atoms): 227 to 644 s each on 16 vCPUs (AMD EPYC, Intel Xeon).", "optB88-vdW single point on a slab, with a search for lower electronic states, 2 runs (108 to 114 atoms): 95 to 252 s each on 16 vCPUs (Intel Xeon).", "RPBE single point on a slab, with a search for lower electronic states, 2 runs (108 to 114 atoms): 122 to 233 s each on 16 vCPUs (Intel Xeon).", "rev-vdW-DF2 force constants of an adsorbate by finite differences in the DFT code (114 atoms): 1,362 s on 16 vCPUs (Intel Xeon)."]}